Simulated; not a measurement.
{"formula": "K3Mo10O30", "space_group": "C2/m", "property": "relaxed structure and ground state", "method": {"name": "r²SCANh", "program": "dft", "in_general": "The crystal is relaxed with density functional theory in a plane-wave PAW code, using r²SCANh, a hybrid of r²SCAN with a tenth of exact exchange, with spin. DFT starts from a learned potential's guess (PET-MAD or PET-OMat) where that lies near the starting structure, and from the starting structure too where the guess goes far. A few collinear magnetic orders are tried wherever a moment survives, and the relaxation keeps the starting symmetry unless such an order lowers it. All this is at 0 K, for perfectly ordered crystals, without zero-point energy, spin–orbit coupling, a Hubbard U or long-range dispersion forces. Here r²SCAN relaxes each crystal first and searches its magnetic orders. r²SCANh then relaxes it again on a coarser k-mesh, and its energy is corrected to the usual mesh by the change that r²SCAN shows between the two. That leaves an error of about 2 meV per atom in an insulator, and up to 20 in a metal. Where both functionals give a crystal no moments and a gap of over 0.15 eV, and r²SCAN shows that the coarser mesh displaces its structure, that is corrected in the same way."}, "caution": "Some of these results are doubtful; see the notes after them.", "structure": {"cell": {"a": 18.466, "b": 7.512, "c": 9.992, "beta": 118.79}, "sites": [["K", "2a", 0, 0, 0], ["K", "4i", 0.3143, 0, 0.7762], ["Mo", "4i", 0.275, 0, 0.3274], ["Mo", "8j", 0.0784, 0.2443, 0.4554], ["Mo", "8j", 0.1386, 0.2505, 0.8469], ["O", "4e", 0.25, 0.25, 0], ["O", "4i", 0.0791, 0, 0.4886], ["O", "4i", 0.1417, 0, 0.829], ["O", "4i", 0.1828, 0, 0.1651], ["O", "4i", 0.2514, 0, 0.4721], ["O", "4i", 0.3444, 0, 0.1886], ["O", "4i", 0.4117, 0, 0.5079], ["O", "8j", 0.0379, 0.2546, 0.6467], ["O", "8j", 0.0903, 0.2795, 0.9505], ["O", "8j", 0.0993, 0.2439, 0.3094], ["O", "8j", 0.1844, 0.2582, 0.6587]], "relaxed_in": "r²SCANh", "starting_structure": "a measured one from the Crystallography Open Database", "before_relaxation": {"space_group": "C2/m", "cell": {"a": 18.255, "b": 7.564, "c": 9.894, "beta": 117.6}, "sites": [["K", "2a", 0, 0, 0], ["K", "4i", 0.3118, 0, 0.7803], ["Mo", "4i", 0.2741, 0, 0.3264], ["Mo", "8j", 0.0795, 0.2446, 0.4572], ["Mo", "8j", 0.1385, 0.2501, 0.8463], ["O", "4e", 0.25, 0.25, 0], ["O", "4i", 0.0801, 0, 0.4891], ["O", "4i", 0.1412, 0, 0.8305], ["O", "4i", 0.1809, 0, 0.1633], ["O", "4i", 0.2502, 0, 0.474], ["O", "4i", 0.3437, 0, 0.187], ["O", "4i", 0.4109, 0, 0.5067], ["O", "8j", 0.0379, 0.254, 0.6459], ["O", "8j", 0.0884, 0.2821, 0.9508], ["O", "8j", 0.1014, 0.2444, 0.3085], ["O", "8j", 0.1853, 0.2578, 0.661]]}}, "values": {"volume_Å3_per_atom": 14.12, "density_g_per_cm3": 4.26, "formation_energy_eV_per_atom": -2.121, "magnetic_order": "ferromagnetic", "net_spin_moment_μB_per_formula_unit": 1.0, "largest_atomic_spin_moment_μB": 0.14}, "measured": ["Measured at an unlisted temperature: a = 18.255 Å, b = 7.564 Å, c = 9.894 Å and β = 117.60° (Zeitschrift für Kristallographie 149, 127, 1979; COD 8103530). The relaxed volume is 0.3% larger. In the measured cell, the relaxed fractional coordinates put every atom within 0.08 Å of its measured place."], "notes_on_the_results": {"notes": ["Relaxed K₃Mo₁₀O₃₀: space group C2/m, 43 atoms in the primitive cell, 14.12 Å³ per atom, 4.26 g/cm³", "Neighbours: K1 has 10 O (4 at 2.87, 2 at 2.96 and 4 at 3.29 Å) [2 more O at 3.75 Å]. K2 has 7 O at 2.68 to 2.94 Å [3 more O at 3.47 to 3.53 Å]. Mo1 has 6 O (2 at 1.69 to 1.70, 2 at 1.94 and 2 at 2.29 to 2.30 Å, the nearest two 105° apart) [MoO₆ octahedron, uneven bonds, angles 73 to 105°]. Mo2 has 6 O (5 at 1.68 to 2.03 and 1 at 2.37 Å) [MoO₆ octahedron, uneven bonds, angles 73 to 111°]. Mo3 has 6 O (1 at 1.68, 4 at 1.88 to 1.97 and 1 at 2.40 Å) [MoO₆ octahedron, uneven bonds, angles 72 to 104°]. O1, O2 and O3 have 2 Mo at 1.86 to 1.89 Å (160 to 180° apart). O4 and O5 have 1 Mo at 1.69 to 1.70 Å and 1 K at 2.68 to 2.96 Å. O6, O7 and O8 have 3 Mo (2 at 1.88 to 1.97 and 1 at 2.29 to 2.37 Å, the nearest two 145 to 161° apart). O9 has 1 Mo at 1.68 Å and 2 K at 2.87 and 2.94 Å. O10 has 1 Mo at 1.68 Å and 2 K at 2.88 and 3.29 Å. O11 has 3 Mo (1 at 1.94, 1 at 2.03 and 1 at 2.40 Å, the nearest two 106° apart) and 1 K at 2.86 Å. The shortest Mo–Mo distance is 3.17 Å and K–Mo 3.91 Å.", "Formation energy: −2.121 eV per atom, from bcc K (space group Im-3m), bcc Mo (space group Im-3m) and O₂ molecules.", "Magnetism: ferromagnetic, with a net moment of 1.00 μB per formula unit (μ₀M = 0.019 T). The pairs that O bridges at over 140° are Mo–O–Mo at 3.67 Å (160°) and 3.84 Å (161°). The moments within atomic spheres, whose radii are about 0.4 of each atom's shortest bond and so grow with it, are Mo2 0.14, Mo3 −0.03, O1 0.04, O2 −0.04 μB. r²SCAN gives smaller moments or none. These came from a start with parallel high spins in r²SCANh, which ended 2 meV per atom below its run from r²SCAN's state, before any atom moved. Opposed spins of that size weren't tried, so they may lie lower. r²SCANh didn't give both parallel and opposed spins in states that can be compared, so no energy between orders is given.", "r²SCAN had relaxed the crystal to 14.21 Å³ per atom.", "The first relaxation, in r²SCAN, ended with no gap, so r²SCANh was also started from the starting structure. That start ended within 4 meV per atom of the first, which is too near to rank them on these k-meshes. The first one's result is given.", "Band gap (r²SCANh): not settled. The run ends with no gap, but an unscreened hybrid keeps a slight overlap of bands that its start had, so a gap of a few tenths of an eV isn't ruled out."]}, "run_times": {"this_calculation": ["The learned potential PET-MAD, first guess at the structure, which DFT may not use (43 atoms): 21 s on 4 vCPUs (AMD EPYC).", "r²SCAN single point, 32 runs (43 atoms): from 12 s (36 k-points, light settings) to 2.0 min (147 k-points, spin-polarised) on 16 vCPUs, summing to 23 min.", "r²SCAN single point, 2 runs (43 atoms, 12 k-points): 12 to 13 s each on 4 vCPUs (AMD EPYC).", "r²SCAN relaxation (43 atoms, 72 k-points, 6 steps): 63 s on 16 vCPUs (Intel Xeon).", "r²SCAN+U single point, 30 runs (43 atoms): from 12 s (10 k-points, spin-polarised, light settings) to 3.2 min (147 k-points, spin-polarised) on 16 vCPUs, summing to 25 min.", "r²SCAN+U search for the lowest filling of the orbitals, 4 runs (43 atoms, 6 k-points, spin-polarised, light settings): 22 s to 7.7 min each on 4 vCPUs (AMD EPYC), summing to 13 min.", "r²SCANh single point, 4 runs (43 atoms, 12 k-points): 4.3 to 8.6 min each on 16 vCPUs, summing to 25 min.", "r²SCANh single point, 6 runs (43 atoms): from 5.7 min (12 k-points, spin-polarised) to 9.2 min (36 k-points) on 32 vCPUs, summing to 44 min.", "PBEsol+U single point, 2 runs (43 atoms, 6 k-points, spin-polarised): 16 to 19 s each on 4 vCPUs (AMD EPYC).", "r²SCANh relaxation, 3 runs (43 atoms, 12 k-points, spin-polarised, 7 steps): 17 to 29 min each on 32 vCPUs, summing to 73 min.", "r²SCANh relaxation, 2 runs (43 atoms, 12 k-points, 7 steps): 41 to 43 min each on 16 vCPUs (Intel Xeon).", "r²SCAN+U single point, 2 runs (43 atoms, 36 k-points, spin-polarised, light settings): 89 s to 9.7 min each on 16 vCPUs.", "r²SCAN single point with band energies (43 atoms, 100 k-points, bands at 112 k-points): 63 s on 16 vCPUs (Intel Xeon).", "Together these used 109 vCPU-hours."]}}